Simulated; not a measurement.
{"title": "Selective deposition: MoCl₅ [molybdenum pentachloride] on a layer of the inhibitor IMe [1,3-dimethylimidazol-2-ylidene] on amorphous SiO₂ with 4.1 OH per nm²", "layer": {"each_molecule_binds_by": "IMe + H* → C₅H₉N₂*", "molecules_in_the_full_cell": 1, "molecules_per_nm2": 0.7, "note": "The layer is taken as given here, whether or not it would form and last at a process's temperature."}, "notation": "A star marks what is bound to the surface, and an inhibitor's group is written as its formula in square brackets.", "series": [{"series": "Selective deposition: MoCl₅ [molybdenum pentachloride] on a layer of IMe [1,3-dimethylimidazol-2-ylidene] on each surface", "what_changes": "the surface"}, {"series": "Selective deposition: each precursor on a layer of IMe [1,3-dimethylimidazol-2-ylidene] on amorphous SiO₂ with 4.1 OH per nm²", "what_changes": "the precursor"}, {"series": "Selective deposition: MoCl₅ [molybdenum pentachloride] on a layer of each inhibitor on amorphous SiO₂ with 4.1 OH per nm²", "what_changes": "the inhibitor"}], "method": {"slab": "The slab was cut from a glass that the learned potential PET-MAD-S 1.6 quenched from the melt, and that r²SCAN+rVV10 relaxed to zero stress. Its lower part is held, and the cut bonds there are capped with H or OH. That potential chose which silanols to condense, and annealed the top, and r²SCAN+rVV10 then chose among several forms. Learned potentials proposed the layer's packing. For this record DFT relaxed all but the 34 held atoms of the slab's 116 (Si₂₉C₅H₂₀N₂O₆₀), in a periodic cell of 12.05 by 12.04 Å at 91° (1.45 nm²) that is 27.5 Å high.", "dft": "Plane-wave PAW DFT in our DFT code, with a cutoff of 540 eV (around which the plane waves fade out), the Γ point alone, Gaussian smearing of 0.01 eV and a dipole correction. Each gas is one molecule in a box, at the same cutoff. Structures were converged on r²SCAN+rVV10's own forces, to 0.05 eV/Å, or at worst 0.1, unless a doubt says otherwise, by our optimiser, in which a learned potential only chooses the next point. Each energy is then a single point with a search for lower electronic states, magnetic ones included. The values in HSE06-D3(BJ), optB88-vdW and rev-vdW-DF2 are such single points on r²SCAN+rVV10's structures, and not those methods' own minima or saddles. VASP 6.6.1 repeated r²SCAN+rVV10's single points, with its own PAW datasets and a cutoff of 600 eV.", "search": "The structures were proposed by the potential PET-MAD (PET-MAD-S 1.6, learned from r²SCAN without spin), with D3(BJ) added. For binding, the whole precursor was dropped on the layer from up to 32 starts, and the lowest were briefly annealed with the layer. A reaction's own start counts as bound too, unless the potential's way in to it has a hump that would hinder it. A lower start behind such a hump is noted, or listed as a reaction if it binds by over 1.8 eV. Each search's energies count from the lowest, in DFT, of a few forms of the layer alone, among them any lower one that it had itself made. These reactions were searched, unless a note says otherwise: the sort that is fastest on the clean face and up to two others, at the roomiest places that the layer leaves, and the likeliest of a few sorts of attack on the inhibitor. For each, the precursor was lowered into the layer from up to 32 starts, held with its bonds half made, and annealed. The lowest structures were climbed to saddles, or scanned along those bonds. Where the top was low, the precursor was also drawn back out by stages, to look for a higher point on its way in. DFT then converged the best path's top and its products, but didn't follow the path between them. A saddle has a negative curvature in DFT along the reacting bonds, and may have soft unstable motions besides. Where none was reached, the top is a structure that springs held, without the springs' energy, which can lie above or below the true saddle. Where the way in has a top too, the values are for the one whose free energy at 500 K is estimated to be higher, and each rate takes whichever is higher by its own method and temperature. A second learned potential also annealed some of the best structures, and its structure is used where DFT found that clearly lower. A lower pose or path, or another reaction altogether, may exist.", "states": "All of these are r²SCAN+rVV10's, unless a key names another method. An atom's number is its place in the cell, and a bonded neighbour is any atom within about 1.3 times the sum of the covalent radii, which at a saddle can be a mere contact. Energies count from the surface before the step, with any arriving gas far away. Atoms' moments are Hirshfeld's. A slab's gap and edges are those of the whole thin slab at its k-points, surface states and underside included, so they aren't the material's own. The dipole is the whole cell's, and is positive where its positive end is on top. The room above a site is the mean distance to the inhibitors' nearest heavy atom from points 1.5, 3 and 4.5 Å above it, each counted up to 6 Å. Positions are those of the precursor and the atoms that hold it, with the vacuum along +z.", "rates": "Rates are by transition-state theory, from each named method's energies on r²SCAN+rVV10's structures, with a value for each temperature. The spread is the range of the methods' logarithms. rev-vdW-DF2 and optB88-vdW are close kin, so their agreement shows little. Gases are ideal, with their translation, rigid rotation, symmetry number and spin. Calculated vibrations are r²SCAN+rVV10's harmonic ones, of the whole molecule and of the surface's light atoms that it engages. A small imaginary one counts as real, and any under 50 cm⁻¹ is raised to that. Vibrations from the clean face are r²SCAN+rVV10's harmonic ones for the same sort of state without the inhibitor, so they leave out any entropy that crowding takes. Estimated vibrations come from a rule of ours, which turns a gas's rigid motions into soft vibrations and is fitted to calculated ones, so their prefactors are only typical ones. On 919 calculated states, most of them outside that fit, it misses the free energy's thermal part by 12% on average (about 13-fold in a rate at 280 °C), and by far more with bulky ligands, so it's shifted to match a like calculated state where there is one. Every site is taken to cover 0.2 nm², to match the calculated one, to ignore its neighbours and to trap each molecule that strikes it while it's empty. Desorption follows from that by detailed balance. “At once” marks a constant over kT/h, about 10¹³ s⁻¹, where this theory fails and no spread is given. A reaction's rate is how fast an unreacted site is converted for good, if that were its only reaction. A product can fall back until its by-product leaves, or until a further step uses it up, which is assumed to take a second. Only the time that a site spends unreacted is counted, so a rate can exceed that step's. The rate includes the wait for a molecule, so it can't exceed the collisions, and methods that all reach that limit may still differ on the barrier. Tunnelling, other conformers and a weakly bound molecule's free gliding are left out, so the spread isn't the whole error. These are single steps on an ideal face, and not rates of growth."}, "known_errors": ["This method's transition states missed our check against measurements: r²SCAN+rVV10 put 18 of 19, mostly of small molecules on silicon and metals, lower against the gas than experiments do, and was off by 0.38 eV on average (76% of their mean size, or 3.7 decades in a rate at 250 °C), and rev-vdW-DF2 by 0.30 eV (59%). A second check judged r²SCAN+rVV10's mean errors by pass marks that we fixed beforehand. Its measurements are mostly of small molecules, and its desorptions mostly of weakly bound ones, near 200 K. The 55 free-energy barriers to desorption from metals were 22% off, mostly too high, which passes, but is no better than guessing one value for all (rev-vdW-DF2 was 30% off, mostly too low, and misses). Without Au and Ag r²SCAN+rVV10's error is 32%, which would miss. The 31 on bare oxides and graphite were 18% off, which passes (rev-vdW-DF2 was 29% off, and misses). The 20 prefactors of desorption were 1.5 decades off, mostly too high, which only just passes, but is no better than guessing one value for all. The 16 free-energy barriers to a first reaction on metals were 26% off, mostly too low, which misses (rev-vdW-DF2 was 26% off, mostly too low, and misses). The 14 free-energy barriers to a layer's decomposition on metals were 51% off, mostly too high, which misses, and is no better than guessing one value for all (rev-vdW-DF2 was 50% off, and misses). The worst was four times too high, in a perfect layer that left its fragments no free site, and 3 more layers gave no value. The 10 chances that a precursor reacts at a collision were 4.2 decades off, too high in 8, which misses, and is no better than guessing one value for all (rev-vdW-DF2 was 4.0 decades off, too high in 8, and misses). About half of those references are our estimates from the dose that saturates a face, whereas the calculation is for its best site. The 12 chances that H₂ or CH₄ reacts at a collision with a metal were 1.6 decades off, too high in 12, which passes (rev-vdW-DF2 was 1.0 decades off, too high in 10, and passes). The 43 full layers' densities were 27% off, which misses. On metals the outcome was right for 42 of 43 molecules that react on heating, and 18 of 27 that leave whole, which misses. Another 5 of its slowest cases hadn't ended. No rate was checked for a precursor of Mo, Ru or Hf, on a native oxide, or for any precursor on a layer.", "The layer is one packing in a small periodic cell, on an ideal slab, and a missing molecule repeats in every cell. A real layer has a range of gaps, and boundaries and dirt, and can spread aside to make room. A co-reactant can also change it, as by hydrolysing a silane's remaining ligands. So these numbers don't say whether a real film grows. No barrier in a layer has been checked against a measurement.", "Forty cases on layers were searched again, from another seed and with twice the effort. In r²SCAN+rVV10, 76 bound states moved by 0.06 eV on average (5% of the binding), and three were lower by 0.2 to 0.9 eV. 126 reactions' tops moved by 0.15 eV (13% of their mean distance from the gas's level): 12 were lower by 0.2 to 1.3 eV, and 14 higher by 0.2 to 1.0. So the fastest rate at 250 °C moved over a hundredfold on 17 of 75 faces. Both searches share their potentials and their rules for sites, and can miss the same path.", "Outside the rates, energies are electronic ones, extrapolated to no smearing, with no zero-point, thermal or entropy terms and no spin–orbit coupling. They hold for this slab and coverage, and the slab's size wasn't varied for this case.", "These are calculated steps on ideal slabs, and no forecast of whether or where a film grows, even where the methods agree. A rule that we built on such steps called 22 of 50 published cases of selective deposition rightly (44%), where always saying “no selectivity” gets 25.", "The SiO₂ slab isn't in its lowest form. The values here count from the slab as it was prepared, unless they say otherwise."], "doubts": ["This is one patch of 1.5 nm² of one glass, whose sites differ from each other and from other patches'. It has strained small rings, and hollows about 5 Å deep."], "on_the_full_layer": {"the_layer_alone": {"room_above_the_roomiest_site_Å": 6.0, "gap_eV": {"r²SCAN+rVV10": 4.65, "HSE06-D3(BJ)": 5.95}, "band_edges_from_the_vacuum_eV": {"r²SCAN+rVV10": {"highest_filled": -6.53, "lowest_empty": -1.88}, "HSE06-D3(BJ)": {"highest_filled": -7.39, "lowest_empty": -1.44}}, "dipole_e_Å": -0.08}, "binding": {"doubts": ["Some of these results are doubtful; see the notes after them."], "value": {"quantity": "adsorption energy of the whole precursor, which is negative where it binds", "eV": {"r²SCAN+rVV10": -2.2, "HSE06-D3(BJ)": -2.28, "optB88-vdW": -2.14, "rev-vdW-DF2": -1.89, "r²SCAN+rVV10 in VASP": -2.21}, "agreement": "The slab's 4 methods with dispersion agree on the sign, and span 0.39 eV, or 18% of r²SCAN+rVV10's value."}, "held_by": "bonding of its Mo to the face's O and hydrogen bonding of its Cl to the face's H", "shortest_distances_Å": {"its Cl to the face's H": 2.16, "its Mo to the face's O": 1.88}, "height_of_its_Mo_above_the_undisturbed_layer's_highest_heavy_atom_Å": 0.6, "bader_charge_of_the_bound_molecule_e": -0.35, "changes_among_the_surface's_own_bonds": "O98–H99 parted", "notes_on_the_results": {"doubts": ["A proton of the surface has already moved in the bound state, from which no path was searched, so a barrier from it is an upper limit, and a rate that waits on it a lower one."]}}, "reactions": [{"sort": "exchange of its Cl with the face's O–H", "equation": "O–H* + MoCl₅ → O–MoCl₄* + HCl"}], "not_searched": ["No attack on the inhibitor was searched, since none of the usual sorts suits it and this precursor.", "The clean face's reaction MoCl₅ → MoCl₄* + Cl* wasn't searched here."], "rates": {"celsius": [250, 400, 550], "gas_pressure_Pa": 10, "log10_collisions_with_a_site_per_second": [4.1, 4.1, 4.0], "the_whole_molecule": {"vibrations": "estimated", "entropy_of_adsorption_J_per_mol_K_at_400_C_and_1_bar": -188, "desorption": {"log10_prefactor_per_second_at_400_C": 17.7, "arrhenius_activation_energy_eV_at_400_C": {"r²SCAN+rVV10": 2.2, "rev-vdW-DF2": 1.88, "optB88-vdW": 2.13, "HSE06-D3(BJ)": 2.28}, "log10_rate_constant_per_second": {"r²SCAN+rVV10": [-3.5, 1.2, 4.2], "rev-vdW-DF2": [-0.4, 3.6, 6.2], "optB88-vdW": [-2.9, 1.7, 4.6], "HSE06-D3(BJ)": [-4.3, 0.7, 3.7], "spread": [3.9, 2.9, 2.5]}}, "log10_share_of_sites_taken_if_it_did_not_react": {"r²SCAN+rVV10": [0.0, 0.0, -0.4], "rev-vdW-DF2": [0.0, -0.1, -2.1], "optB88-vdW": [0.0, 0.0, -0.7], "HSE06-D3(BJ)": [0.0, 0.0, -0.2], "spread": [0.0, 0.1, 1.9]}}, "reactions": [{"equation": "O–H* + MoCl₅ → O–MoCl₄* + HCl"}]}}, "run_times": ["annealing of the layer with the learned potential PET-MAD and D3(BJ) (116 atoms): 482 s on 16 vCPUs (Intel Xeon).", "search for the precursor's poses on the layer with the learned potential PET-MAD and D3(BJ) (122 atoms): 653 s on 16 vCPUs (AMD EPYC).", "search for the precursor's reaction in the layer with the learned potential PET-MAD and D3(BJ) (122 atoms): 2,305 s on 16 vCPUs (AMD EPYC).", "r²SCAN+rVV10 relaxation of a molecule in our DFT code, with the learned potential PET-MAD choosing the steps, 2 runs (2 to 6 atoms): 15 to 104 s each on 8 vCPUs (AMD EPYC).", "r²SCAN+rVV10 single point of a molecule in our DFT code, with a search for lower electronic states, 2 runs (2 to 6 atoms): 16 to 59 s each on 8 vCPUs (AMD EPYC).", "r²SCAN+rVV10 relaxation in our DFT code, with the learned potential PET-MAD choosing the steps, 10 runs (116 to 122 atoms): 20 to 497 s each on 16 vCPUs (AMD EPYC, Intel Xeon).", "anneals by molecular dynamics, and relaxations with a learned potential, and not DFT, 2 runs (122 atoms): 63 to 213 s each on one shared H100.", "r²SCAN+rVV10 single point in our DFT code, with a search for lower electronic states, 5 runs (116 to 122 atoms): 53 to 303 s each on 16 vCPUs (AMD EPYC, Intel Xeon).", "r²SCAN+rVV10 search for a saddle in our DFT code, with the learned potential PET-MAD choosing the steps (122 atoms): 282 s on 16 vCPUs (AMD EPYC).", "rev-vdW-DF2 single point in our DFT code, with a search for lower electronic states (116 atoms): 62 s on 16 vCPUs (Intel Xeon).", "optB88-vdW single point in our DFT code, with a search for lower electronic states (116 atoms): 41 s on 16 vCPUs (AMD EPYC).", "HSE06-D3(BJ) single point in our DFT code, with a search for lower electronic states (116 atoms): 191 s on 16 vCPUs (AMD EPYC).", "rev-vdW-DF2 single point of a molecule in our DFT code, with a search for lower electronic states, 2 runs (2 to 6 atoms): 15 to 35 s each on 8 vCPUs (AMD EPYC).", "optB88-vdW single point of a molecule in our DFT code, with a search for lower electronic states, 2 runs (2 to 6 atoms): 11 to 36 s each on 8 vCPUs (AMD EPYC).", "HSE06-D3(BJ) single point of a molecule in our DFT code, with a search for lower electronic states (6 atoms): 16 s on one H200.", "HSE06-D3(BJ) single point of a molecule in our DFT code, with a search for lower electronic states (2 atoms): 14 s on 8 vCPUs (AMD EPYC).", "rev-vdW-DF2 single points on 4 structures in our DFT code, with a search for lower electronic states (122 atoms): 455 s on 16 vCPUs (Intel Xeon).", "optB88-vdW single points on 4 structures in our DFT code, with a search for lower electronic states (122 atoms): 299 s on 16 vCPUs (AMD EPYC).", "HSE06-D3(BJ) single points on 4 structures in our DFT code, with a search for lower electronic states (122 atoms): 1,161 s on 16 vCPUs (AMD EPYC).", "r²SCAN+rVV10 force constants by finite differences in our DFT code, 2 runs (116 to 122 atoms): 362 to 845 s each on 16 vCPUs (AMD EPYC, Intel Xeon).", "r²SCAN+rVV10 force constants by finite differences in our DFT code (6 atoms): 446 s on 8 vCPUs (AMD EPYC)."]}